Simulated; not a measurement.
{"formula": "Y2Ni4Ge3Sb", "space_group": "P-4m2", "property": "relaxed structure and formation energy", "method": {"name": "r²SCAN", "program": "dft", "known_error": "On alloys and other crystals with few anions or none in our tests, it missed measured formation enthalpies by 0.05 eV per atom and volumes by 1.5% on average. Its competing phases and elements may have used any of our builds. Put on one zero, their energies agreed within 0.13 meV per atom in nine of ten, but about one magnetic run in fifty ended in another state."}, "notes": ["A learned potential took the relaxation's first steps, and DFT finished it. No distortion of lower symmetry was looked for, except any that an order of spins or orbitals brings, so the crystal may be unstable against one.", "The values with spin–orbit coupling rest on a further run, with no atom moved. All the others leave it out.", "The hull is built from a list of measured and predicted phases of these elements, in the same method. Most of those were relaxed by a learned potential and then loosely by DFT, which in a few left the potential's cell as it was.", "In our tests the cohesive energies of 22 transition metals missed by 0.4 eV per atom on average, and a compound carries its elements' errors in proportion.", "The states at the Fermi level are averaged over about 0.1 eV.", "A label such as Ni1 counts that element's sites, in the structure's order.", "Our list of phases has no other structure of this formula, so none was compared."], "values": {"formation_energy_eV_per_atom": -0.645, "energy_above_hull_meV_per_atom": 76, "cohesive_energy_eV_per_atom": 4.75, "band_gap_eV": 0.0, "states_at_fermi_level_per_eV_per_atom": 0.49, "unenhanced_sommerfeld_coefficient_mJ_per_K2_per_mol_of_atoms": 1.16, "density_g_per_cm3": 7.51, "volume_Å3_per_atom": 16.63, "magnetic_order": "none", "formation_energy_with_spin_orbit_eV_per_atom": -0.644, "band_gap_with_spin_orbit_eV": 0.0, "states_at_fermi_level_with_spin_orbit_per_eV_per_atom": 0.49, "dimensions_of_bonding": 3, "is_polar": false, "nearest_neighbours_Å": {"Ni–Ge": 2.33, "Ni–Sb": 2.46, "Y–Ni": 3.07}, "neighbours": {"Y": "8 Ni (4 at 3.07 and 4 at 3.18 Å), 6 Ge (4 at 3.11 and 2 at 3.32 Å) and 2 Sb at 3.32 Å [1 more Ge at 3.48 Å]", "Ni1 and Ni2": "4 Ge at 2.39 Å, 4 Ni at 2.92 Å and 4 Y at 3.07 Å", "Ni3": "3 Ge (1 at 2.33 and 2 at 2.46 Å), 2 Sb at 2.46 Å and 4 Y at 3.18 Å", "Ge1": "4 Ni at 2.46 Å, 4 Sb at 2.92 Å and 4 Y at 3.32 Å [distorted cuboctahedron]", "Ge2": "5 Ni (1 at 2.33 and 4 at 2.39 Å) and 4 Y at 3.11 Å [1 more Y at 3.48 Å]", "Sb": "4 Ni at 2.46 Å, 4 Ge at 2.92 Å and 4 Y at 3.32 Å [distorted cuboctahedron]"}, "shortest_distances_of_other_pairs_Å": {"Ge–Ge": 3.79}, "lowest_mixture_of_other_formulas": [{"formula": "YNi2Ge2", "space_group": "I4/mmm", "share_of_atoms": 0.333, "formation_energy_eV_per_atom": -0.717, "structure_is_from": "the Materials Project"}, {"formula": "YNi5Ge3", "space_group": "Pnma", "share_of_atoms": 0.3, "formation_energy_eV_per_atom": -0.523, "structure_is_from": "the Materials Project"}, {"formula": "YSb", "space_group": "Fm-3m", "share_of_atoms": 0.2, "formation_energy_eV_per_atom": -1.399, "structure_is_from": "the Materials Project"}, {"formula": "Ni3Ge2", "space_group": "Pnma", "share_of_atoms": 0.167, "formation_energy_eV_per_atom": -0.271, "structure_is_by_analogy": true}], "energy_above_that_mixture_meV_per_atom": 76}, "structure": {"cell": {"a": 4.127, "c": 9.763}, "sites": [["Y", "2g", 0, 0.5, 0.2331], ["Ni", "1a", 0, 0, 0], ["Ni", "1b", 0.5, 0.5, 0], ["Ni", "2g", 0, 0.5, 0.6375], ["Ge", "1c", 0.5, 0.5, 0.5], ["Ge", "2g", 0, 0.5, 0.8765], ["Sb", "1d", 0, 0, 0.5]], "relaxed_in": "r²SCAN", "before_relaxation": {"source": "a calculated one from the Alexandria database", "space_group": "P-4m2", "cell": {"a": 4.172, "c": 9.809}, "sites": [["Y", "2g", 0, 0.5, 0.2333], ["Ni", "1a", 0, 0, 0], ["Ni", "1b", 0.5, 0.5, 0], ["Ni", "2g", 0, 0.5, 0.6382], ["Ge", "1c", 0.5, 0.5, 0.5], ["Ge", "2g", 0, 0.5, 0.8769], ["Sb", "1d", 0, 0, 0.5]]}}, "notes_on_the_results": {"notes": ["The formation energy is relative to hcp Y (ferromagnetic in r²SCAN, unlike the real metal; the moments lower that metal by about 40 meV per Y atom), ferromagnetic fcc Ni, diamond Ge and rhombohedral Sb.", "No lower state came from starting with parallel or opposed spins. The first, coarse run had moments, which died in the relaxation."]}, "run_times": {"relaxation_and_ground_state": ["The learned potential PET-OMat, first guess at the structure, which DFT may not use (10 atoms): 10 s on 4 vCPUs (AMD EPYC).", "r²SCAN single point, 10 runs: from 10 s (10 atoms, 196 k-points, light settings) to 72 s (20 atoms, 98 k-points, spin-polarised, light settings) on 4 vCPUs (AMD EPYC), summing to 3.8 min.", "r²SCAN single point, 2 runs (20 atoms, spin-polarised, light settings): 27 s (108 k-points) and 43 s (128 k-points) on 16 vCPUs (AMD EPYC).", "r²SCAN relaxation, 3 runs (10 atoms): from 18 s (576 k-points, 4 steps) to 26 s (256 k-points, spin-polarised, 5 steps) on 16 vCPUs (AMD EPYC), summing to 66 s.", "r²SCAN single point with band energies (10 atoms, 256 k-points, bands at 144 k-points): 14 s on 16 vCPUs (AMD EPYC).", "r²SCAN single point with density of states (10 atoms, 147 k-points, 1,176-point k-mesh for the density of states): 24 s on 4 vCPUs (AMD EPYC).", "r²SCAN+SOC single point with density of states (10 atoms, 147 k-points, 1,176-point k-mesh for the density of states): 35 s on 16 vCPUs (AMD EPYC).", "Together these used 67 vCPU-minutes."]}}